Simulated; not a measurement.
{"formula": "Ba3InB9O18", "space_group": "P6_3/m", "property": "phonon spectrum", "method": {"name": "harmonic phonons by finite displacements in r²SCAN", "program": "Our DFT code for the forces and phonopy 4.13 for the interpolation, with our own scripts for the force constants and sums", "known_error": "In our tests of r²SCAN, 11 of 136 crystals with a measured structure had an imaginary mode, and in 7 crystals whose lowest mode was at 20i to 73i cm⁻¹, VASP's lay within 9 cm⁻¹ of it."}, "notes": ["The force constants are from frozen waves at 4 distinct wavevectors, on a superlattice that is at least 14 Å across.", "The LO–TO splitting is from Born charges and ε∞ found by perturbation theory in our DFT code with r²SCAN.", "The zone's boundary is listed only where a wave doubles the cell.", "The dispersion's lines are in the reciprocal axes of the conventional cell, and run from Γ up to the wave that doubles the primitive cell. A point with * is interpolated, which is least sure for the lowest branches, and can make a real mode imaginary. At ζ = 0 the longitudinal modes have their shift for that direction. Only the lowest and the highest modes are listed, and … stands for the rest.", "A negative frequency is an imaginary one.", "The remaining notes are on the crystal's structure and ground state.", "The gap in r²SCAN is typically 20 to 30% too narrow, by our tests."], "caution": "Some of these results are doubtful; see the notes after them.", "structure": {"cell": {"a": 7.169, "c": 16.518}, "sites": [["Ba", "2a", 0, 0, 0.25], ["Ba", "4f", "1/3", "2/3", 0.1276], ["In", "2b", 0, 0, 0], ["B", "6h", 0.4945, 0.1153, 0.25], ["B", "12i", 0.1672, 0.446, 0.5788], ["O", "6h", 0.0839, 0.4155, 0.25], ["O", "6h", 0.4567, 0.2899, 0.25], ["O", "12i", 0.0067, 0.2438, 0.5796], ["O", "12i", 0.1208, 0.6147, 0.5783]], "relaxed_in": "r²SCAN", "starting_structure": "a calculated one from the Materials Project"}, "values": {"has_imaginary_modes": true, "most_imaginary_frequency_cm-1": -34, "most_imaginary_at": "Γ", "highest_frequency_cm-1": 1549, "optical_frequencies_at_gamma_cm-1": [-34, 34, 41, 41, 43, 43, 69, 70, 70, 78, 78, 83, 90, 90, 93, 98, 98, 110, 110, 115, 115, 118, 118, 121, 125, 125, 128, 128, 128, 147, 148, 162, 163, 163, 164, 164, 164, 164, 164, 171, 171, 175, 180, 182, 182, 188, 188, 189, 189, 194, 194, 194, 197, 197, 201, 217, 217, 227, 227, 229, 229, 229, 229, 246, 246, 265, 265, 268, 268, 274, 294, 329, 340, 341, 345, 406, 406, 406, 406, 418, 418, 419, 419, 425, 425, 425, 425, 486, 486, 486, 486, 499, 499, 500, 500, 508, 508, 509, 509, 596, 597, 598, 600, 612, 612, 640, 640, 660, 663, 663, 663, 663, 663, 664, 664, 683, 685, 685, 685, 685, 699, 699, 700, 700, 734, 742, 752, 758, 758, 784, 785, 785, 785, 786, 786, 965, 965, 965, 965, 969, 969, 971, 971, 977, 977, 978, 978, 1117, 1117, 1118, 1118, 1126, 1126, 1219, 1219, 1228, 1228, 1233, 1233, 1251, 1251, 1260, 1260, 1269, 1269, 1388, 1388, 1389, 1389, 1404, 1404, 1407, 1407, 1430, 1430, 1432, 1432, 1502, 1508, 1521, 1530, 1545, 1547], "frequencies_at_zone_boundary_cm-1": {"M": [-32, -15, 52, 56, 70, 71, 74, 82, 82, 83, 84, 86, 86, 87, 89, 92, 98, 100, 105, 106, 107, 110, 111, 119, 122, 125, 137, 137, 142, 143, 149, 152, 153, 156, 157, 161, 166, 166, 169, 169, 171, 172, 172, 173, 174, 179, 180, 180, 182, 183, 183, 186, 188, 190, 190, 195, 202, 203, 204, 207, 219, 229, 232, 237, 241, 243, 256, 263, 264, 264, 271, 272, 276, 277, 298, 299, 316, 317, 406, 406, 414, 414, 416, 417, 418, 419, 425, 426, 428, 430, 481, 482, 488, 488, 494, 495, 503, 504, 511, 511, 516, 516, 602, 602, 604, 604, 614, 614, 634, 634, 651, 651, 656, 657, 661, 662, 664, 664, 683, 685, 685, 688, 689, 692, 699, 700, 701, 702, 732, 733, 751, 752, 784, 784, 784, 784, 786, 786, 966, 967, 969, 969, 970, 971, 974, 975, 979, 980, 981, 981, 1117, 1117, 1118, 1118, 1126, 1126, 1218, 1229, 1231, 1233, 1238, 1253, 1262, 1262, 1274, 1278, 1296, 1305, 1388, 1389, 1402, 1404, 1406, 1407, 1429, 1439, 1457, 1465, 1472, 1492, 1512, 1515, 1516, 1518, 1548, 1549], "L": [-24, -24, 57, 57, 70, 70, 76, 76, 82, 82, 84, 84, 87, 87, 92, 92, 96, 96, 108, 108, 109, 109, 113, 113, 125, 125, 133, 133, 147, 147, 150, 150, 154, 154, 159, 159, 163, 163, 170, 170, 171, 171, 174, 174, 177, 177, 181, 181, 182, 182, 184, 184, 189, 189, 192, 192, 202, 202, 206, 206, 223, 223, 236, 236, 242, 242, 259, 259, 264, 264, 272, 272, 276, 276, 298, 298, 316, 316, 406, 406, 414, 414, 416, 416, 418, 418, 426, 426, 429, 429, 482, 482, 488, 488, 494, 494, 504, 504, 511, 511, 516, 516, 602, 602, 604, 604, 614, 614, 634, 634, 651, 651, 657, 657, 663, 663, 664, 664, 684, 684, 685, 685, 692, 692, 700, 700, 701, 701, 733, 733, 752, 752, 784, 784, 784, 784, 786, 786, 967, 967, 968, 968, 973, 973, 974, 974, 980, 980, 980, 980, 1117, 1117, 1118, 1118, 1126, 1126, 1222, 1222, 1233, 1233, 1246, 1246, 1263, 1263, 1274, 1274, 1301, 1301, 1388, 1388, 1403, 1403, 1406, 1406, 1433, 1433, 1460, 1460, 1486, 1486, 1513, 1513, 1516, 1516, 1548, 1548], "A": [21, 21, 21, 21, 30, 30, 43, 43, 60, 60, 60, 60, 84, 84, 84, 84, 100, 100, 103, 103, 103, 103, 120, 120, 120, 120, 125, 125, 125, 125, 126, 126, 152, 152, 162, 162, 164, 164, 164, 164, 168, 168, 168, 168, 178, 178, 184, 184, 184, 184, 193, 193, 193, 193, 195, 195, 200, 200, 220, 220, 220, 220, 229, 229, 240, 240, 240, 240, 267, 267, 267, 267, 296, 296, 341, 341, 345, 345, 406, 406, 406, 406, 418, 418, 418, 418, 425, 425, 425, 425, 486, 486, 486, 486, 499, 499, 499, 499, 509, 509, 509, 509, 597, 597, 599, 599, 612, 612, 640, 640, 663, 663, 663, 663, 663, 663, 664, 664, 685, 685, 685, 685, 699, 699, 699, 699, 736, 736, 749, 749, 760, 760, 784, 784, 785, 785, 786, 786, 965, 965, 965, 965, 970, 970, 970, 970, 978, 978, 978, 978, 1117, 1117, 1118, 1118, 1126, 1126, 1222, 1222, 1222, 1222, 1242, 1242, 1242, 1242, 1266, 1266, 1266, 1266, 1388, 1388, 1388, 1388, 1405, 1405, 1405, 1405, 1431, 1431, 1431, 1431, 1504, 1504, 1526, 1526, 1546, 1546]}, "dispersion_cm-1": {"(ζ, 0, 0)": {"ζ = 0": [-34, 0, 0, 0, 34, 41, 41, 43, 43, 69, 70, 70, 78, 81, 83, 90, 90, 93, 98, 98, 110, 113, "…", 1521, 1527, 1530, 1545, 1547], "ζ = 1/4*": [-33, 13, 28, 48, 57, 62, 63, 71, 76, 79, 81, 84, 86, 86, 87, "…", 1516, 1523, 1526, 1546, 1548], "ζ = 1/2": [-32, -15, 52, 56, 70, 71, 74, 82, 82, 83, 84, 86, 86, 87, 89, 92, 98, "…", 1515, 1516, 1518, 1548, 1549]}, "(ζ, ζ, 0)": {"ζ = 0": [-34, 0, 0, 0, 34, 41, 41, 43, 43, 69, 70, 70, 78, 81, 83, 90, 90, 93, 98, 98, 110, 113, "…", 1521, 1527, 1530, 1545, 1547], "ζ = 1/3*": [-33, -19, 57, 57, 73, 73, 73, 81, 81, 83, 86, 91, 91, 91, 92, 94, 100, 100, 105, 105, 114, 114, "…", 1482, 1504, 1507, 1507, 1511, 1511, 1549, 1549], "ζ = 1/2": [-32, -15, 52, 56, 70, 71, 74, 82, 82, 83, 84, 86, 86, 87, 89, 92, 98, "…", 1515, 1516, 1518, 1548, 1549]}, "(0, 0, ζ)": {"ζ = 0": [0, 0, 0, 31, 34, 41, 41, 43, 43, 69, 70, 70, 78, 78, 83, 90, 90, 98, 98, 110, 110, 110, 115, 115, 118, 118, "…", 1509, 1521, 1530, 1545, 1547], "ζ = 1/4*": [11, 11, 19, 32, 32, 33, 33, 51, 51, 59, 67, 67, 80, 80, 88, 88, 91, 100, 100, 107, 107, 107, 117, 117, "…", 1507, 1523, 1529, 1545, 1547], "ζ = 1/2": [21, 21, 21, 21, 30, 30, 43, 43, 60, 60, 60, 60, 84, 84, 84, 84, 100, 100, 103, 103, 103, 103, 120, 120, 120, 120, 125, 125, 125, 125, 126, 126, 152, 152, 162, 162, 164, 164, 164, 164, 168, 168, 168, 168, 178, 178, "…", 1405, 1405, 1405, 1405, 1431, 1431, 1431, 1431, 1504, 1504, 1526, 1526, 1546, 1546]}}, "density_of_states": {"bin_width_cm-1": 100, "percent_of_modes": [8, 21, 10, 2, 10, 4, 12, 7, 0, 6, 0, 3, 6, 2, 5, 3], "percent_imaginary": 0.9}, "mean_frequency_cm-1": null, "zero_point_energy_meV_per_atom": null, "vibrational_entropy_J_per_K_mol_atoms": null, "isochoric_heat_capacity_J_per_K_mol_atoms": null}, "ground_state": {"method": "r²SCAN", "program": "our DFT code", "energy_above_hull_meV_per_atom": 4, "magnetic_order": "none"}, "notes_on_the_results": {"notes": ["There are imaginary modes at 3 of the 4 wavevectors that were calculated. The lowest calculated mode is 34i cm⁻¹ at Γ. It has 83% of its kinetic energy on Ba and 13% on O, and moves the atoms mostly along c. Ba moves furthest. So the crystal would distort at 0 K, unless zero-point motion prevents it. Heat can make such a structure stable, which harmonic phonons can't show.", "The optical frequencies at Γ are without the shift of the longitudinal modes, which takes none above the highest.", "The sums over the modes don't count as values, since they need every mode to be real. With every imaginary mode, which is 0.9% of all, taken as a real one of the same size, the sums over the zone give a mean frequency of 583 cm⁻¹, a zero-point energy of 108.3 meV per atom, and at 298 K an entropy of 16.7 and a heat capacity of 14.8 J/(K·mol of atoms). The lowest gap in the spectrum runs from 345 to 406 cm⁻¹."]}, "run_times": {"this_property": ["Our DFT code, r²SCAN single point, 153 runs: from 18 s (62 atoms, 24 k-points) to 68 s (124 atoms, 12 k-points) on 16 vCPUs (AMD EPYC), summing to 2.0 h.", "Our DFT code, r²SCAN DFPT permittivity and Born charges with their ground state (62 atoms, 32 k-points, further k-points of its own for the field's response): 50 s on 16 vCPUs (AMD EPYC).", "phonopy, phonon spectrum and thermal properties from given force constants (62 atoms): 23 s on 4 vCPUs (AMD EPYC).", "phonopy, phonon density of states from given force constants (62 atoms): 8 s on 4 vCPUs (AMD EPYC).", "phonopy, phonon dispersion from given force constants (62 atoms): 3 s on 4 vCPUs (AMD EPYC).", "Together these used 33 vCPU-hours."]}}